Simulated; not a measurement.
{"formula": "LaBO3", "space_group": "Pnma", "property": "point defect", "of": {"defect": "B vacancy"}, "method": {"name": "r²SCAN supercell at one k-point, searched from several starting structures in PBEsol, corrected for its size, and set against HSE06's band edges", "program": "VASP 6.6.1, with our DFT code for the band edges and the permittivity, and pydefect 0.10.1 for the correction", "known_error": "This sort of defect wasn't checked systematically, but donors' levels deeper than 0.1 eV were 0.4 eV from measured ones on average, and anion vacancies' 0.6 eV; formation energies were 0.5 eV off for Schottky and Frenkel pairs, nearly all in halides, and a like calculation of neutral oxygen vacancies was 0.8 eV off."}, "notes": ["Charges from +3 to −3 were calculated, in a supercell of 80 atoms whose images lie 10.2 Å apart. There, at one mean-value k-point, away from Γ, VASP relaxed 40 defect structures with PBEsol, and then, with r²SCAN, the best at each charge that the defect held. A relaxation stops, often at its first step in the second functional, once it is predicted to gain under 4 meV more in the first or 8 meV in the second, and that gain is counted. One that runs out of steps may have up to 50 meV left. The size correction (after Kumagai and Oba) uses a static permittivity of 13.0 to 15.4 by axis.", "Only the nearest neighbours are listed, so longer bonds may be left out.", "The remaining notes are on the crystal's structure and ground state.", "The gap in r²SCAN is typically 20 to 30% too narrow, by our tests."], "caution": "Some of these results are doubtful; see the notes after them.", "values": {"stable_charges": null, "transition_levels": null, "formation_energy_with_fermi_level_at_valence_band_top_eV": null, "formation_energy_with_fermi_level_in_mid_gap_eV": null}, "structure": {"cell": {"a": 5.864, "b": 5.116, "c": 8.266}, "sites": [["La", "4c", 0.2436, 0.25, 0.0845], ["B", "4c", 0.0825, 0.25, 0.7395], ["O", "4c", 0.0958, 0.25, 0.5742], ["O", "8d", 0.0869, 0.0183, 0.8236]], "relaxed_in": "r²SCAN", "starting_structure": "a measured one from the Crystallography Open Database"}, "ground_state": {"method": "r²SCAN", "program": "our DFT code", "energy_above_hull_meV_per_atom": 0, "magnetic_order": "none"}, "notes_on_the_results": {"notes": ["The band edges are HSE06's, by our DFT code, 6.7 eV apart. Aligned by the mean electrostatic potential, HSE06's valence-band top lies 0.77 eV below r²SCAN's, and its conduction-band bottom 0.61 eV above r²SCAN's, whose gap is 5.30 eV with the supercell's settings. Unless it is said below, a deep level stays put while those edges move, so its depth changes by that edge's shift.", "The defect's levels aren't settled, since at a charge of −2 a run didn't finish or didn't settle.", "The study goes on without counting those runs of the defect, so none of the numbers below is settled. As the Fermi level rises through the gap, the defect's charge goes from +2 to +1, then −1, then −3. (+2/+1) lies 1.06 eV above the valence-band top and 5.62 eV below the conduction-band bottom. (+1/−1) lies 2.28 eV above the valence-band top and 4.39 eV below the conduction-band bottom. It takes more than one electron at once (negative U), and there the charge 0 lies 0.29 eV higher. (−1/−3) lies 2.78 eV above the valence-band top and 3.90 eV below the conduction-band bottom. It takes more than one electron at once (negative U), and there the charge −2 lies 0.11 eV higher.", "At a charge of −3, its 3 nearest O (at first 1.37 Å away) move about 0.3 Å outwards. At a charge of −1, its 3 nearest O (at first 1.37 Å away) move by up to 0.4 Å outwards and 0.3 Å inwards, and two O have formed a bond of 1.49 Å. At a charge of +1, one O atom nearby moves 1.1 Å, into the empty site, and then has 2 O at 1.45 Å. At a charge of +2, with one unpaired electron and 93% of the atoms' spin on three O, one O atom nearby moves 1.2 Å, into the empty site, and then has 2 O at 1.36 Å.", "Formation energy, not settled: 0.79 eV with the Fermi level in mid-gap (−0.38 eV at the valence-band top and −9.22 eV at the conduction-band bottom), under the conditions of growth that favour the defect most, with a chemical potential, counted from the element at 0 K, of −5.81 eV for B, in equilibrium with O₂ gas at 1000 K and 1 bar and solid La₂₆O₂₇(BO₃)₈ from the Materials Project. Under the conditions that favour it least, it costs 5.66 eV more. Where the energy is below zero, the defect would form until it had moved the Fermi level.", "At a charge of −1 the defect can capture an electron from the conduction-band bottom, which frees 3.79 eV. Its luminescence isn't settled, since its levels aren't, so these numbers are only for information. The atoms then move, by 8.2 amu^½ Å in mass-weighted distance, and give 3.63 eV to phonons, so the emission peaks at 0.16 eV. Of that relaxation, 0.34 eV is the correction for the cell's size, mostly for the ions' polarisation beyond it. The motion and its forces are only those within the cell. By the forces that set off that motion, the phonons' mean energy is 41 meV, and so the Huang–Rhys factor is 89. That makes the band 0.91 eV wide at half its height in the cold, and 1.12 eV at 300 K. The two states' parabolas cross 0.00 eV up, which is the classical barrier to capture without light. Any error in HSE06's gap passes into these energies. This capture is at the level (−1/−2), 2.89 eV above the valence-band top and 3.79 eV below the conduction-band bottom. That isn't among the levels above, since the state at a charge of −2 misses being stable by 0.11 eV where it comes nearest. In that state, with one unpaired electron and 90% of the atoms' spin on two O, its 3 nearest O (at first 1.37 Å away) move by 0.1 to 0.4 Å outwards.", "At a charge of +2, 0 and −2 at least one starting structure didn't settle, or rearranged the whole cell, and is left out. At a charge of −1 or above, the vacancy's holes can bond the anions around it in many ways. So further starting structures brought those anions together, or moved one towards the empty site. The most promising new structures, if any, were also relaxed in r²SCAN, and count where it finds them clearly lower. A still lower one isn't ruled out. Much of the conduction-band bottom lies on La, whose 4f levels r²SCAN misplaces, so the defect's levels are less sure than usual."]}, "run_times": {"this_property": ["Our DFT code, r²SCAN single point (20 atoms, 36 k-points): 7 s on 4 vCPUs (AMD EPYC).", "Our DFT code, HSE06 single point with band energies (20 atoms, 24 k-points, bands at 5 k-points): 78 s on 16 vCPUs (AMD EPYC).", "Our DFT code, r²SCAN single point with band energies (20 atoms, 90 k-points, bands at 4 k-points): 11 s on 4 vCPUs (AMD EPYC).", "Our DFT code, r²SCAN DFPT Γ-point phonons, permittivity and Born charges with their ground state (20 atoms, 36 k-points, further k-points of its own for the field's response): 32 s on 16 vCPUs (AMD EPYC).", "pydefect, finite-size charge corrections, 43 runs: 2 to 4 s each on 4 vCPUs, summing to 1.9 min.", "Its runs, timed or not, include those on the perfect crystal, and any on an element, but not those behind its hull of competing phases."]}}